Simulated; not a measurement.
{"formula": "Ba2NiPtO6", "space_group": "Fm-3m", "property": "relaxed structure and formation energy", "method": {"name": "r²SCAN+U (U = 2.4 eV on Ni)", "program": "our DFT code", "known_error": "On oxides and halides with a U in our tests, it missed measured formation enthalpies by 0.03 eV per atom and volumes by 1% on average. Its competing phases and elements may have used any of our builds. Put on one zero, their energies agreed within 0.13 meV per atom in nine of ten, but about one magnetic run in fifty ended in another state."}, "notes": ["A learned potential took the relaxation's first steps, and DFT finished it. No distortion of lower symmetry was looked for, except any that an order of spins or orbitals brings, so the crystal may be unstable against one.", "The values with spin–orbit coupling rest on a further run, with no atom moved and the spins started along c. All the others leave it out. In our tests on six compounds, our DFT code and VASP differed by 0.01 eV per atom on average in the coupling's effect on the formation energy.", "The hull is built from a list of measured and predicted phases of these elements, in the same method. Most of those were relaxed by a learned potential and then loosely by DFT, which in a few left the potential's cell as it was.", "The energies of the metals with a U, and of O₂, F₂ and Cl₂, each have a shift that is fitted to measured formation enthalpies.", "The states at the Fermi level are averaged over about 0.1 eV.", "The formation energy is relative to bcc Ba, Ni's fitted energy, fcc Pt and O₂'s fitted energy.", "Our list of phases has no other structure of this formula, so none was compared.", "The magnetic orders were compared without spin–orbit coupling, which is strong on Pt, and can change which is lowest.", "r²SCAN+U can choose the wrong magnetic order, or give one to a crystal that really has none."], "caution": "Some of these results are doubtful; see the notes after them.", "values": {"formation_energy_eV_per_atom": -1.787, "energy_above_hull_meV_per_atom": 64, "band_gap_eV": 0.0, "states_at_fermi_level_per_eV_per_atom": 0.37, "unenhanced_sommerfeld_coefficient_mJ_per_K2_per_mol_of_atoms": 0.87, "density_g_per_cm3": 7.9, "volume_Å3_per_atom": 13.12, "magnetic_order": "ferromagnetic", "kind_of_order_is_decided_in_this_method": true, "net_moment_μB_per_formula_unit": 4.0, "formation_energy_with_spin_orbit_eV_per_atom": -1.805, "band_gap_with_spin_orbit_eV": 0.0, "states_at_fermi_level_with_spin_orbit_per_eV_per_atom": 0.34, "dimensions_of_bonding": 3, "is_polar": false, "nearest_neighbours_Å": {"Pt–O": 1.96, "Ni–O": 2.07, "Ba–O": 2.85}, "neighbours": {"Ba": "12 O at 2.85 Å [BaO₁₂ cuboctahedron]", "Ni": "6 O at 2.07 Å [NiO₆ octahedron]", "Pt": "6 O at 1.96 Å [PtO₆ octahedron]", "O": "1 Pt at 1.96 Å, 1 Ni at 2.07 Å (Pt–O–Ni 180°) and 4 Ba at 2.85 Å"}, "shortest_distances_of_other_pairs_Å": {"Ba–Ni": 3.49, "Ba–Pt": 3.49}, "lowest_mixture_of_other_formulas": [{"formula": "BaNiO3", "space_group": "P6_3/mmc", "share_of_atoms": 0.5, "formation_energy_eV_per_atom": -1.875, "structure_is_from": "the Materials Project"}, {"formula": "BaPtO3", "space_group": "P6_3cm", "share_of_atoms": 0.5, "formation_energy_eV_per_atom": -1.827, "structure_is_by_analogy": true}], "energy_above_that_mixture_meV_per_atom": 64}, "structure": {"cell": {"a": 8.066}, "sites": [["Ba", "8c", 0.25, 0.25, 0.25], ["Ni", "4a", 0, 0, 0], ["Pt", "4b", 0.5, 0.5, 0.5], ["O", "24e", 0.2567, 0, 0]], "relaxed_in": "r²SCAN+U (U = 2.4 eV on Ni)", "before_relaxation": {"source": "a calculated one from the Alexandria database", "space_group": "Fm-3m", "cell": {"a": 8.175}, "sites": [["Ba", "8c", 0.25, 0.25, 0.25], ["Ni", "4a", 0, 0, 0], ["Pt", "4b", 0.5, 0.5, 0.5], ["O", "24e", 0.2562, 0, 0]]}}, "notes_on_the_results": {"notes": ["Through its 12 O, Ba shares faces with 6 Ba, 4 Ni and 4 Pt, and corners with 12 Ba. Through its 6 O, Ni shares faces with 8 Ba, and corners with 6 Pt. Through its 6 O, Pt shares faces with 8 Ba, and corners with 6 Ni.", "Occupations of the d shells' natural orbitals, out of 1 for each spin, with U = 2.4 eV on Ni: Ni, majority 1.00 × 3, 0.98 × 2 and minority 0.99 × 3, 0.13 × 2.", "The electrons with a U may settle in several states, and this is the lowest that a search found in this cell.", "The crystal comes out as a metal with its U, which suits insulators: a U favours moments, and an order of charges or orbitals that would open a gap can be missed."]}, "run_times": {"relaxation_and_ground_state": ["The learned potential PET-OMat, first guess at the structure, which DFT may not use (10 atoms): 9 s on 4 vCPUs (AMD EPYC).", "Our DFT code, r²SCAN+U single point, 14 runs: from 4 s (10 atoms, 5×5×5 k-mesh, light settings) to 26 s (20 atoms, 108 k-points, spin-polarised, light settings) on 4 vCPUs, summing to 3.1 min.", "Our DFT code, r²SCAN+U single point, 4 runs (spin-polarised): from 15 s (40 atoms, 54 k-points, light settings) to 53 s (40 atoms, 216 k-points) on 16 vCPUs (AMD EPYC), summing to 2.0 min.", "Our DFT code, r²SCAN+U search for the lowest filling of the orbitals, 2 runs (10 atoms, spin-polarised, light settings): 6 s (3×3×3 k-mesh) and 16 s (16 k-points) on 4 vCPUs (AMD EPYC).", "Our DFT code, r²SCAN+U relaxation, 3 runs (spin-polarised, 5 steps): from 13 s (10 atoms, 7×7×7 k-mesh) to 40 s (40 atoms, 100 k-points) on 16 vCPUs (AMD EPYC), summing to 84 s.", "Our DFT code, r²SCAN+U single point with band energies (10 atoms, 864 k-points, bands at 72 k-points, spin-polarised): 12 s on 16 vCPUs (AMD EPYC).", "Our DFT code, r²SCAN+U single point with band energies (10 atoms, 864 k-points, bands at 3 k-points, spin-polarised): 20 s on 4 vCPUs (AMD EPYC).", "Our DFT code, r²SCAN+U single point with density of states (10 atoms, 5×5×5 k-mesh, 10×10×10 k-mesh for the density of states, spin-polarised): 14 s on 4 vCPUs (AMD EPYC).", "Our DFT code, r²SCAN+U+SOC single point with density of states (10 atoms, 5×5×5 k-mesh, 10×10×10 k-mesh for the density of states): 32 s on 16 vCPUs (AMD EPYC).", "Together these used 83 vCPU-minutes."]}}